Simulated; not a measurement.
{"formula": "Ba2Mn2NpN6", "space_group": "R-3m", "property": "magnetic ground state among collinear orders", "method": {"name": "r²SCAN", "program": "dft", "known_error": "On compounds of Ce, Yb and the actinides in our tests, it told rightly whether a magnet has a net moment or is an antiferromagnet in 29 of 41, and gave moments to 30 of 43 that have no magnetic order."}, "notes": ["The moments are spins alone, and a site's is that within a sphere whose radius is about 0.4 of its atom's shortest bond.", "The values with spin–orbit coupling rest on a further run, with no atom moved and the spins started along c. All the others leave it out. A small change in an actinide's spin doesn't show that the coupling matters little.", "A partly filled 5f shell has several states in r²SCAN, and a calculation can end in one that is up to 0.1 eV per atom above the lowest, with another gap and another ranking of the magnetic orders. In our tests, r²SCAN's volumes for metals with moments on uranium, plutonium or americium ran from 6% too small to 15% too large.", "The moments on neptunium are the spins alone, without the orbital moment, which opposes the spin and is usually as large or larger. The real moments on neptunium, and their order, may be quite different, and in many such metals they vanish.", "The fillings of the 5f orbitals in these states weren't compared, so some of the difference between them may not be a coupling of the spins.", "Plain r²SCAN's moments in the antiferromagnetic metals that we tested were about right where the measured ones are large, but 1 to 2 μB too high where those are about 2 μB or less. Plain r²SCAN also gives moments, small or large, to many metals that have no magnetic order.", "DFT can miss strong correlation in the 5f bands of neptunium, so the real states at the Fermi level may be quite different."], "caution": "Some of these results are doubtful; see the notes after them.", "values": {"magnetic_order": "antiferromagnetic", "kind_of_order_is_decided_in_this_method": true, "net_moment_μB_per_formula_unit": 0.0, "site_moments_μB": {"Mn": [1.43, -1.43], "Np": [1.86, -1.86], "N": [0.13, -0.13]}, "with_spin_orbit": {"sizes_of_spin_moments_μB": {"Mn": 1.42, "Np": 1.72}}, "without_it_on_the_same_k_points": {"sizes_of_spin_moments_μB": {"Mn": 1.42, "Np": 1.87}}, "list_of_orders": [{"order": "the ground state's order (spins opposed in all of the Mn–Mn pairs at 2.42 Å, none of the Mn–Np pairs at 3.80 Å and all at 5.31 Å)", "energy_meV_per_magnetic_atom": -32}, {"order": "parallel spins", "energy_meV_per_magnetic_atom": 0}, {"order": "spins opposed in all of the Mn–Mn pairs at 2.42 Å, 1/3 of the Mn–Np pairs at 3.80 Å and 2/3 at 5.31 Å (1.4 μB on Np)", "energy_meV_per_magnetic_atom": 12.0}]}, "structure": {"cell": {"a": 5.965, "c": 16.879}, "sites": [["Ba", "6c", 0, 0, 0.2297], ["Mn", "6c", 0, 0, 0.4309], ["Np", "3a", 0, 0, 0], ["N", "18h", 0.162, 0.838, 0.5909]], "relaxed_in": "r²SCAN", "starting_structure": "a calculated one from the Alexandria database"}, "ground_state": {"method": "r²SCAN", "program": "dft", "energy_above_hull_meV_per_atom": 40}, "notes_on_the_results": {"notes": ["By their coarse meshes of k-points, the list's energies can be several meV off.", "Spins are opposed in all of the Mn–Mn pairs at 2.33 Å. The spins form (001) layers 1.6 to 2.3 Å apart, three up and three down. The pairs that N bridges at over 140° are Mn–N–Np at 3.82 Å (157°), all parallel.", "This is the lowest state found from 16 collinear starts. The list's distances and energies, per Mn or Np atom, are from rougher runs with fewer k-points, on the structure relaxed from parallel spins. With the two compared states relaxed and with the full k-points, this state lies 44 meV per Mn or Np atom below parallel spins. The list leaves out further states, from +39 up.", "Without a U, r²SCAN may turn an insulating nitride with moments into a metal: in our tests HSE06 opened a gap of over 0.3 eV in 12 of 40 such metals."]}}